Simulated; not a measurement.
{"formula": "Rb2TlSbCl6", "space_group": "P2_1/c", "property": "electric field gradients and quadrupole couplings", "method": {"name": "r²SCAN+rVV10", "program": "dft", "known_error": "In our tests on 74 crystals, 83 quadrupole couplings of various elements lay typically 10% from the measured ones, and within 25% four times in five, though small ones can be far off."}, "notes": ["The gradients are for atoms at rest. Vzz is the tensor's principal value of largest size. A coupling is the size of eQVzz/h, for the isotope's tabulated quadrupole moment Q (Stone, IAEA, INDC(NDS)-0833, 2021). A site's number counts its element's sites in the structure's order.", "Spin–orbit coupling is left out, which can move the gradients at and beside Tl and Sb. In our tests it moved some heavy elements' by next to nothing, and Bi's in Bi₂Se₃ by over half.", "We haven't compared a gradient at Tl with measurement, so the known error doesn't cover it.", "The remaining notes are on the crystal's structure and ground state.", "Without spin–orbit coupling, the gap in r²SCAN+rVV10 of a halide of Tl or Pb is typically about 10% too narrow.", "With spin–orbit coupling a gap in r²SCAN+rVV10 is usually too narrow, so it needn't be nearer the real one than the gap without."], "values": {"sites": {"Rb": {"Vzz_1e21_V_per_m2": -1.87, "asymmetry": 0.6, "isotope": "87Rb", "quadrupole_coupling_size_MHz": 6.05, "highest_NQR_line_MHz": 3.2}, "Tl": {"Vzz_1e21_V_per_m2": 3.4, "asymmetry": 0.64}, "Sb": {"Vzz_1e21_V_per_m2": 1.0, "asymmetry": 0.78, "isotope": "121Sb", "quadrupole_coupling_size_MHz": 13.1, "highest_NQR_line_MHz": 3.6}, "Cl1": {"Vzz_1e21_V_per_m2": 10.6, "asymmetry": 0.02, "Vzz_axis": "towards a neighbouring Sb", "isotope": "35Cl", "quadrupole_coupling_size_MHz": 21.0, "highest_NQR_line_MHz": 10.5}, "Cl2": {"Vzz_1e21_V_per_m2": 11.1, "asymmetry": 0.09, "Vzz_axis": "towards a neighbouring Sb", "isotope": "35Cl", "quadrupole_coupling_size_MHz": 21.8, "highest_NQR_line_MHz": 10.9}, "Cl3": {"Vzz_1e21_V_per_m2": 10.7, "asymmetry": 0.15, "Vzz_axis": "towards a neighbouring Sb", "isotope": "35Cl", "quadrupole_coupling_size_MHz": 21.1, "highest_NQR_line_MHz": 10.6}}}, "structure": {"cell": {"a": 7.318, "b": 8.161, "c": 12.877, "beta": 122.85}, "sites": [["Rb", "4e", 0.2132, 0.0871, 0.7506], ["Tl", "2a", 0, 0, 0], ["Sb", "2d", 0.5, 0, 0.5], ["Cl", "4e", 0.1504, 0.1684, 0.4512], ["Cl", "4e", 0.281, 0.7181, 0.4403], ["Cl", "4e", 0.3836, 0.039, 0.2678]], "relaxed_in": "r²SCAN+rVV10", "starting_structure": "a calculated one from the Alexandria database"}, "ground_state": {"method": "r²SCAN+rVV10", "program": "dft", "energy_above_hull_meV_per_atom": 25, "magnetic_order": "none"}, "notes_on_the_results": {"notes": ["By Löwdin's projections, Cl1's p orbital along the axis of Vzz holds 1.69 electrons, and the two across it 1.93 each on average; Cl2's p orbital along the axis of Vzz holds 1.69 electrons, and the two across it 1.93 each on average; Cl3's p orbital along the axis of Vzz holds 1.69 electrons, and the two across it 1.93 each on average. These counts move charge from anions to cations, so they compare only between sites with like neighbours, and to about 0.03 electron. In our tests such counts followed large changes of a gradient, but not always those of about 10%."]}, "run_times": {"this_property": ["r²SCAN+rVV10 single point with electric field gradients (20 atoms, 60 k-points): 9 s on 16 vCPUs (AMD EPYC).", "r²SCAN+rVV10 single point (20 atoms, 60 k-points): 23 s on 16 vCPUs (Intel Xeon).", "Together these used 8.5 vCPU-minutes."]}}